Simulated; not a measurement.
{"formula": "CaIr2Al9", "space_group": "I4_1/amd", "property": "Mössbauer parameters", "of": {"nucleus": "193Ir"}, "method": {"name": "r²SCAN", "program": "dft", "known_error": "These runs use's own PAW data, which differ from the ground state's."}, "notes": ["Spin–orbit coupling is left out, which can move the gradients at and beside Ir. In our tests it moved some heavy elements' by next to nothing, and Bi's in Bi₂Se₃ by over half."], "values": {"sites": {"Ir": {"isomer_shift_mm_per_s": 0.51, "quadrupole_splitting_mm_per_s": 2.07, "Vzz_1e21_V_per_m2": 12.5, "asymmetry": 0.66, "Vzz_axis": "at 58° to its shortest bond (to Al)"}}}, "structure": {"origin_choice": 2, "cell": {"a": 10.764, "c": 6.848}, "sites": [["Ca", "4a", 0, 0.75, 0.125], ["Ir", "8d", 0, 0, 0.5], ["Al", "4b", 0, 0.25, 0.375], ["Al", "32i", 0.1226, 0.0502, 0.1844]], "relaxed_in": "r²SCAN", "starting_structure": "a calculated one from the Alexandria database"}, "ground_state": {"method": "r²SCAN", "program": "dft", "energy_above_hull_meV_per_atom": 54, "magnetic_order": "none"}, "notes_on_the_results": {"notes": ["The parameters are for atoms at rest. Velocities are for the γ ray of 73 keV. The splitting has the sign of eQVzz, for the ground level's tabulated quadrupole moment Q of +751 mb (Stone, IAEA, INDC(NDS)-0833, 2021).", "By Löwdin's projections in the DFT code, Ir's d orbitals hold 8.22 electrons, and dxy + dx²−y² − (dxz + dyz)/2 − dz² is −0.06, with z along the axis of Vzz. These counts move charge from anions to cations, so they compare only between sites with like neighbours, and to about 0.03 electron. A positive imbalance makes Vzz more positive, but uneven p orbitals, which aren't counted, often outweigh it.", "The isomer shift is against Ir metal, from the density at the nucleus by a straight line that is fitted to the measured shifts of 7 sites. So few sites make the known error itself unsure, and five of them are complex ions, which we calculated in salts of our own choice."]}, "run_times": {"this_property": ["r²SCAN single point with electric field gradients (24 atoms, 500 k-points): 63 s on 4 vCPUs (Intel Xeon).", "r²SCAN single point with electric field gradients on a coarser k-mesh as a check (24 atoms, 256 k-points): 64 s on 4 vCPUs (Intel Xeon).", "r²SCAN single point (24 atoms, 256 k-points): 14 s on 16 vCPUs (AMD EPYC).", "Together these used 12 vCPU-minutes."]}}